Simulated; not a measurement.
{"formula": "MgZr2As2", "space_group": "P4/mbm", "property": "electric field gradients and quadrupole couplings", "method": {"name": "r²SCAN", "program": "dft", "known_error": "In our tests on 74 crystals, 83 quadrupole couplings of various elements lay typically 10% from the measured ones, and within 25% four times in five, though small ones can be far off."}, "notes": ["The gradients are for atoms at rest. Vzz is the tensor's principal value of largest size. A coupling is the size of eQVzz/h, for the isotope's tabulated quadrupole moment Q (Stone, IAEA, INDC(NDS)-0833, 2021)."], "caution": "Some of these results are doubtful; see the notes after them.", "structure": {"cell": {"a": 7.343, "c": 3.606}, "sites": [["Mg", "2a", 0, 0, 0], ["Zr", "4h", 0.1448, 0.6448, 0.5], ["As", "4g", 0.3496, 0.8496, 0]], "relaxed_in": "r²SCAN", "starting_structure": "a calculated one from the Alexandria database"}, "values": {"sites": {"Mg": {"Vzz_1e21_V_per_m2": -1.0, "asymmetry": 0.0, "isotope": "25Mg", "quadrupole_coupling_size_MHz": 4.83, "highest_NQR_line_MHz": 1.45}, "Zr": {"Vzz_1e21_V_per_m2": 9.55, "asymmetry": 0.94, "isotope": "91Zr", "quadrupole_coupling_size_MHz": 40.7, "highest_NQR_line_MHz": 10.9}, "As": {"Vzz_1e21_V_per_m2": 5.81, "asymmetry": 0.4, "Vzz_axis": "at right angles to c", "isotope": "75As", "quadrupole_coupling_size_MHz": 43.7, "highest_NQR_line_MHz": 22.4}}}, "ground_state": {"method": "r²SCAN", "program": "dft", "energy_above_hull_meV_per_atom": 106, "magnetic_order": "none"}, "notes_on_the_results": {"notes": ["By Löwdin's projections, As's p orbital along the axis of Vzz holds 1.40 electrons, and the two across it 1.33 each on average. These counts move charge from anions to cations, so they compare only between sites with like neighbours, and to about 0.03 electron. In our tests an imbalance of under 0.2 electron followed the gradient poorly.", "At Mg and Zr, a coarser mesh of k-points may change the gradient by up to a quarter, or by 0.04 × 10²¹ V/m² where it is small.", "Where the asymmetry is near 1, Vzz's sign and axis say little."]}, "run_times": {"this_property": ["r²SCAN single point with electric field gradients, 2 runs (10 atoms): 9 s (2,106 k-points) and 12 s (980 k-points) on 16 vCPUs.", "r²SCAN single point (10 atoms, 448 k-points): 17 s on 4 vCPUs (AMD EPYC).", "Together these used 6.7 vCPU-minutes."]}}